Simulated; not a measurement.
{"formula": "Ti4In3", "space_group": "P6/mmm", "property": "electric field gradients and quadrupole couplings", "method": {"name": "r²SCAN", "program": "dft", "known_error": "In our tests on 74 crystals, none a known magnet or with a U, 83 quadrupole couplings lay typically 10% from the measured ones, but small ones can be far off, and in four salts with nearly degenerate d orbitals Fe's Mössbauer splittings were mostly 1.6 to 3 times too large."}, "notes": ["The gradients are for atoms at rest. Vzz is the tensor's principal value of largest size. A coupling is the size of eQVzz/h, for the isotope's tabulated quadrupole moment Q (Stone, IAEA, INDC(NDS)-0833, 2021). A site's number counts its element's sites in the structure's order.", "Spin–orbit coupling is left out, which can move the gradients at and beside In. In our tests it moved some heavy elements' by next to nothing, and Bi's in Bi₂Se₃ by over half.", "The gradients are those of the magnetic state, whose order, uneven filling of the orbitals or slight distortion can give a site a gradient or an asymmetry that the structure's symmetry forbids. Where it makes a site's atoms differ, the largest is given. An NQR line leaves out the hyperfine field of that order, which would split it."], "caution": "Some of these results are doubtful; see the notes after them.", "values": {"sites": {"Ti1": {"Vzz_1e21_V_per_m2": 1.0, "asymmetry": 0.0, "isotope": "49Ti", "quadrupole_coupling_size_MHz": 5.99, "highest_NQR_line_MHz": 1.28}, "Ti2": {"Vzz_1e21_V_per_m2": 3.54, "asymmetry": 0.0, "isotope": "49Ti", "quadrupole_coupling_size_MHz": 21.1, "highest_NQR_line_MHz": 4.53}, "In": {"Vzz_1e21_V_per_m2": -11.9, "asymmetry": 0.47, "Vzz_axis": "along c", "isotope": "115In", "quadrupole_coupling_size_MHz": 222, "highest_NQR_line_MHz": 36.3}}}, "structure": {"cell": {"a": 5.529, "c": 5.047}, "sites": [["Ti", "2c", "1/3", "2/3", 0], ["Ti", "2e", 0, 0, 0.2273], ["In", "3g", 0.5, 0, 0.5]], "relaxed_in": "r²SCAN", "starting_structure": "a guess, made by putting other elements into a known structure and scaling its cell"}, "ground_state": {"method": "r²SCAN", "program": "dft", "energy_above_hull_meV_per_atom": 170, "magnetic_order": "antiferromagnetic", "kind_of_order_is_decided_in_this_method": false}, "notes_on_the_results": {"notes": ["By Löwdin's projections, In's p orbital along the axis of Vzz holds 1.08 electrons, and the two across it 0.79 each on average. These counts move charge from anions to cations, so they compare only between sites with like neighbours, and to about 0.03 electron. In our tests such counts followed large changes of a gradient, but not always those of about 10%.", "At Ti1 and Ti2, a coarser mesh of k-points may change the gradient by up to a quarter, or by 0.04 × 10²¹ V/m² where it is small.", "The remaining notes are on the crystal's structure and ground state.", "The magnetic order is undecided, since the lowest states are too close to rank with confidence. Only some starts reach its moments, and DFT often gives such a metal moments that the real one lacks, so this one's may not be real."]}, "run_times": {"this_property": ["r²SCAN single point with electric field gradients, 2 runs (7 atoms, spin-polarised): 44 s (1,872 k-points) and 73 s (3,600 k-points) on 16 vCPUs (AMD EPYC).", "r²SCAN single point (7 atoms, 810 k-points, spin-polarised): 1.8 min on 4 vCPUs (AMD EPYC).", "Together these used 38 vCPU-minutes."]}}